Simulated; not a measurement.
{"formula": "BaGaAlTe4", "space_group": "P4/nbm", "property": "point defect", "of": {"defect": "Mg on Ga's site"}, "method": {"name": "r²SCAN+rVV10 supercell at one k-point, searched from several starting structures in PBEsol, corrected for its size, and set against HSE06's band edges", "program": "VASP 6.6.1, with our DFT code for the band edges and the permittivity, and pydefect 0.10.1 for the correction", "known_error": "Twenty-four acceptors' levels were 0.26 eV from measured ones on average, and mostly too deep, and localised holes were up to 0.8 eV too deep; formation energies were 0.5 eV off for Schottky and Frenkel pairs, nearly all in halides, and a like calculation of neutral oxygen vacancies was 0.8 eV off."}, "notes": ["Charges from +1 to −1 were calculated, in a supercell of 56 atoms whose images lie 13.4 Å apart. There, at one mean-value k-point, away from Γ, VASP relaxed nine defect structures with PBEsol, and then, with r²SCAN+rVV10, the best at each charge that the defect held. A relaxation stops, often at its first step in the second functional, once it is predicted to gain under 4 meV more in the first or 8 meV in the second, and that gain is counted. One that runs out of steps may have up to 50 meV left. The size correction (after Kumagai and Oba) uses a static permittivity of 9.3 to 11.8 by axis.", "Only the nearest neighbours are listed, so longer bonds may be left out.", "The remaining notes are on the crystal's structure and ground state.", "The gap in r²SCAN+rVV10 is typically 20 to 30% too narrow, by our tests.", "With spin–orbit coupling a gap in r²SCAN+rVV10 is usually too narrow, so it needn't be nearer the real one than the gap without."], "caution": "Some of these results are doubtful; see the notes after them.", "structure": {"origin_choice": 2, "cell": {"a": 8.511, "c": 6.724}, "sites": [["Ba", "2a", 0.25, 0.25, 0], ["Ga", "2c", 0.75, 0.25, 0], ["Al", "2d", 0.75, 0.25, 0.5], ["Te", "8m", 0.0812, 0.9188, 0.2525]], "relaxed_in": "r²SCAN+rVV10", "starting_structure": "a calculated one, made by putting other elements into a structure from the Materials Project or the Crystallography Open Database and relaxing it with the learned potential PET-OMat"}, "values": {"host_band_gap_eV": 1.67, "stable_charges": [0, -1], "further_charges_may_be_stable": true, "transition_levels": [{"charges": "0/-1", "above_valence_band_eV": 0.38, "below_conduction_band_eV": 1.29, "kind": "hole localised at the defect"}], "formation_energy_with_fermi_level_at_valence_band_top_eV": {"0": 0.99, "-1": 1.37}, "formation_energy_with_fermi_level_in_mid_gap_eV": 0.53, "growth_for_these_energies": {"favours_the_defect": "most", "chemical_potentials_from_elements_at_0_K_eV": {"Mg": -1.97, "Ga": -1.01}, "in_equilibrium_with": ["solid BaAl₂Te₄ from the Materials Project", "solid MgTe from the Materials Project", "solid MgTe₂ from the Materials Project", "solid Ba₂MgTe₃ from Alexandria"]}, "unpaired_electrons": {"0": 1, "-1": 0}}, "ground_state": {"method": "r²SCAN+rVV10", "program": "our DFT code", "energy_above_hull_meV_per_atom": 0, "magnetic_order": "none"}, "notes_on_the_results": {"notes": ["Aligned by the mean electrostatic potential, HSE06's valence-band top lies 0.20 eV below r²SCAN+rVV10's, and its conduction-band bottom 0.17 eV above r²SCAN+rVV10's, whose gap is 1.29 eV with the supercell's settings. These values leave out spin–orbit coupling, which narrows the ground state's gap by 0.25 eV. Unless it is said below, a deep level stays put while those edges move, so its depth changes by that edge's shift.", "At the level (0/−1) the hole is localised on and around one Te (one with 1 Al, 2 Ba and 1 Mg neighbours). Its energy is taken from the orbital that it empties, in the distorted cell with that orbital filled, since r²SCAN would spread it out, and moves with the valence-band top from r²SCAN to HSE06. In our tests holes that spread this far over their neighbours came out 0.2 to 0.3 eV too deep in a cell of the usual size. It isn't known whether the defect can turn positive, since no starting structure put a second hole into the first one's distortion.", "At a charge of −1, it has 4 Te at 2.79 Å and 2 Al at 3.30 Å, where Ga had 4 Te at 2.65 Å and 2 Al at 3.36 Å. At a charge of 0 the defect has the localised hole. 18% of its orbital is on one Te, with 18% on another Te nearby. The first Te's bond to Al, of 2.60 Å, hardly changes, its bond to Mg, of 2.79 Å, hardly changes, and its 2 bonds to Ba, of 3.57 Å, lengthen by 0.07 Å.", "The following capture's numbers are only for information, and aren't settled, since the carrier is loosely trapped, and in GaN such a one's emission came out 0.8 eV too low. At a charge of 0 the defect can capture an electron from the conduction-band bottom, which frees 1.29 eV. The atoms then move, by 1.9 amu^½ Å in mass-weighted distance, and give 0.14 eV to phonons, so the emission peaks at 1.15 eV. Of that relaxation, 0.08 eV is the correction for the cell's size, mostly for the ions' polarisation beyond it. The motion and its forces are only those within the cell. They relax too little within the cell for the phonons' energy to be told from noise, but by a classical estimate the band is 0.20 eV wide at half its height at 300 K. As it came, that energy is 23 meV, for a Huang–Rhys factor of 6.4, which is only for information. The two states' parabolas cross 2.3 eV up, which is the classical barrier to capture without light. Any error in HSE06's gap passes into these energies.", "With the Fermi level less than 0.30 eV below the conduction-band bottom its energy is below zero, so it would form until it had pushed the Fermi level back."]}, "run_times": {"this_property": ["Our DFT code, r²SCAN single point, 2 runs (14 atoms): 13 s (24 k-points) and 21 s (72 k-points) on 4 vCPUs (AMD EPYC).", "Our DFT code, r²SCAN single point with band energies (14 atoms, 24 k-points, bands at 34 k-points): 16 s on 16 vCPUs (AMD EPYC).", "Our DFT code, r²SCAN single point with band energies, 2 runs (14 atoms, 24 k-points): 19 s (bands at 11 k-points) and 19 s (bands at 8 k-points) on 4 vCPUs (AMD EPYC).", "Our DFT code, HSE06 single point with band energies (14 atoms, 36 k-points, bands at 1 k-point): 3.0 min on 16 vCPUs (AMD EPYC).", "Our DFT code, r²SCAN single point with band energies (14 atoms, 54 k-points, bands at 4 k-points): 16 s on 4 vCPUs (AMD EPYC).", "Our DFT code, r²SCAN DFPT Γ-point phonons, permittivity and Born charges with their ground state (14 atoms, 54 k-points, further k-points of its own for the field's response): 78 s on 16 vCPUs (AMD EPYC).", "pydefect, finite-size charge corrections, 14 runs: 2 to 3 s each on 4 vCPUs, summing to 31 s.", "Its runs, timed or not, include those on the perfect crystal, and any on an element, but not those behind its hull of competing phases."]}}